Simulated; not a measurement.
{"formula": "Na2SrP2S6·8H2O", "space_group": "C2/c", "property": "spin–orbit splittings at the band edges", "method": {"name": "r²SCAN with spin–orbit coupling", "program": "dft", "known_error": "In our tests on 11 semiconductors with no atom heavier than tellurium, r²SCAN's split-off energies were typically 5% under the measured ones (in Carrier and Wei, arXiv:cond-mat/0403409), while its gaps are usually too narrow, and its spin splittings have had only one test against measurement (Sakano et al., arXiv:1205.3005)."}, "notes": ["The bands, and so the gap, were made self-consistent with spin–orbit coupling, with no atom moved.", "The crystal has an inversion, which with time reversal keeps every level twofold, so no band's spins are split.", "Coordinates of k are in the reciprocal axes of the conventional cell.", "The remaining notes are on the crystal's structure and ground state.", "The gap in r²SCAN+rVV10 is typically 20 to 30% too narrow, by our tests."], "values": {"r²SCAN_gap_without_the_coupling_eV": 3.76, "r²SCAN_gap_with_the_coupling_eV": 3.76, "valence_top_at": "zone-boundary point k = (1, 0, 0)", "conduction_bottom_at": "zone-boundary point k = (1, 0, 0)", "valence_spin_splitting_meV": 0, "valence_spin_splitting_coefficient_α_eV_Å": 0, "conduction_spin_splitting_meV": 0, "conduction_spin_splitting_coefficient_α_eV_Å": 0}, "structure": {"cell": {"a": 14.652, "b": 9.267, "c": 14.115, "beta": 115.15}, "sites": [["Na", "4c", 0.25, 0.25, 0], ["Na", "4e", 0, 0.1785, 0.25], ["Sr", "4e", 0, 0.7444, 0.25], ["H", "8f", 0.0512, 0.0108, 0.9212], ["H", "8f", 0.042, 0.3117, 0.9801], ["H", "8f", 0.0654, 0.0259, 0.6249], ["H", "8f", 0.0892, 0.4417, 0.9501], ["H", "8f", 0.1408, 0.4469, 0.6944], ["H", "8f", 0.1488, 0.4867, 0.2959], ["H", "8f", 0.2043, 0.069, 0.8291], ["H", "8f", 0.2227, 0.2146, 0.7841], ["P", "8f", 0.201, 0.2371, 0.5431], ["O", "8f", 0.0088, 0.0303, 0.6444], ["O", "8f", 0.0865, 0.3352, 0.9463], ["O", "8f", 0.0991, 0.4733, 0.7303], ["O", "8f", 0.1894, 0.1729, 0.8253], ["S", "8f", 0.0679, 0.3274, 0.4497], ["S", "8f", 0.1891, 0.0221, 0.5647], ["S", "8f", 0.2214, 0.1636, 0.3168]], "relaxed_in": "r²SCAN+rVV10", "starting_structure": "a measured one from the Crystallography Open Database"}, "ground_state": {"method": "r²SCAN+rVV10", "program": "dft", "energy_above_hull_meV_per_atom": 15, "magnetic_order": "none"}, "notes_on_the_results": {"notes": ["Without the coupling, neither edge is a threefold level that lies clear of the other bands, so no split-off energy is given."]}, "run_times": {"this_property": ["r²SCAN single point, 2 runs (70 atoms): 11 s (15 k-points) and 25 s (63 k-points) on 16 vCPUs (AMD EPYC).", "r²SCAN single point with band energies, 3 runs (70 atoms, 15 k-points): from 28 s (bands at 30 k-points) to 45 s (bands at 59 k-points) on 16 vCPUs (AMD EPYC), summing to 1.8 min.", "r²SCAN+SOC single point with band energies (70 atoms, 15 k-points, with a search for the band edges over many further k-points): 48 s on 16 vCPUs (AMD EPYC).", "Together these used 50 vCPU-minutes."]}}